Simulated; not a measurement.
{"formula": "Ga3AlN4", "space_group": "Cm", "property": "point defect", "of": {"defect": "Ni on Ga's site", "site": ["Ga", "2a", 0, 0, 0]}, "method": {"name": "r²SCAN supercell at one k-point, searched from several starting structures in PBEsol, corrected for its size, and set against HSE06's band edges", "program": "VASP 6.6.1, with our DFT code for the band edges and the permittivity, and pydefect 0.10.1 for the correction", "known_error": "Twenty-nine levels of Ti to Cu, nearly all in tetrahedral semiconductors, were 0.2 eV from measured ones on average, but both in gaps of over 3.5 eV were 0.8 too high; formation energies were 0.5 eV off for Schottky and Frenkel pairs, nearly all in halides, and a like calculation of neutral oxygen vacancies was 0.8 eV off."}, "notes": ["Where Ni has a partly filled d or f shell, its levels are less sure, since r²SCAN misplaces such a shell.", "N₂ is taken as no richer than at 1000 K and 1 bar, and all else is at 0 K.", "The remaining notes are on the crystal's structure and ground state.", "The gap in r²SCAN is typically 20 to 30% too narrow, by our tests."], "caution": "Some of these results are doubtful; see the notes after them.", "structure": {"cell": {"a": 11.647, "b": 3.164, "c": 5.477, "beta": 118.05}, "sites": [["Ga", "2a", 0, 0, 0], ["Ga", "2a", 0.2487, 0, 0.5817], ["Ga", "2a", 0.498, 0, 0.4964], ["Al", "2a", 0.7482, 0, 0.0808], ["N", "2a", 0.1908, 0, 0.1837], ["N", "2a", 0.4379, 0, 0.7712], ["N", "2a", 0.6879, 0, 0.6937], ["N", "2a", 0.9332, 0, 0.2651]], "relaxed_in": "r²SCAN", "starting_structure": "an ordered model of a disordered alloy, made by putting other elements into a structure from the Materials Project or the Crystallography Open Database and relaxing it with the learned potential PET-OMat"}, "values": {"host_band_gap_eV": 3.73, "stable_charges": [2, 1, 0, -1], "further_charges_may_be_stable": true, "transition_levels": [{"charges": "+2/+1", "above_valence_band_eV": null, "below_conduction_band_eV": null}, {"charges": "+1/0", "above_valence_band_eV": null, "below_conduction_band_eV": null}, {"charges": "0/-1", "above_valence_band_eV": 2.25, "below_conduction_band_eV": 1.48}], "formation_energy_with_fermi_level_at_valence_band_top_eV": {"+3": 3.17, "+2": 2.76, "+1": null, "0": 3.31, "-1": 5.56, "-2": 9.87}, "formation_energy_with_fermi_level_in_mid_gap_eV": 3.31, "growth_for_these_energies": {"favours_the_defect": "most", "chemical_potentials_from_elements_at_0_K_eV": {"Ni": -0.65, "Ga": -0.28}, "in_equilibrium_with": ["N₂ gas at 1000 K and 1 bar", "solid AlN from the Materials Project", "solid Ni₂Ga₃ from the Materials Project"]}, "unpaired_electrons": {"+2": 1, "+1": 2, "0": 3, "-1": 2}, "capture_of_a_carrier": {"charge_before": -1, "captures": "hole", "zero_phonon_line_eV": 2.25, "relaxation_energy_eV": 0.46, "mean_phonon_energy_meV": 68, "huang_rhys_factor": 6.7, "classical_barrier_to_nonradiative_capture_eV": 1.75, "emission_peak_if_radiative_eV": 1.79, "emission_width_at_300_K_eV": 0.45}}, "ground_state": {"method": "r²SCAN", "program": "our DFT code", "energy_above_hull_meV_per_atom": 4, "magnetic_order": "none"}, "notes_on_the_results": {"notes": ["Charges from +3 to −3 were calculated, in a supercell of 72 atoms whose images lie 9.5 Å apart. There, at one mean-value k-point, away from Γ, VASP relaxed 34 defect structures with PBEsol, and then, with r²SCAN, the best at each charge that the defect held. A relaxation stops, often at its first step in the second functional, once it is predicted to gain under 4 meV more in the first or 8 meV in the second, and that gain is counted. One that runs out of steps may have up to 50 meV left. The size correction (after Kumagai and Oba) uses a static permittivity of 9.0 to 10.1 by axis. Of three sites it is on the one that is lowest at a charge of −1, by 0.02 and 0.07 eV in PBEsol. Its other charges were started only there, and on another site its levels may differ.", "Aligned by the mean electrostatic potential, HSE06's valence-band top lies 0.59 eV below r²SCAN's, and its conduction-band bottom 0.26 eV above r²SCAN's, whose gap is 2.89 eV with the supercell's settings. Unless it is said below, a deep level stays put while those edges move, so its depth changes by that edge's shift.", "It isn't clear whether one of its orbitals shifts with a band edge from r²SCAN to HSE06, which leaves its level (+2/+1) unsettled.", "At a charge of −1, with two unpaired electrons and 84% of the atoms' spin on one Ni, it has 4 N at 2.00 Å, where Ga had 4 N at 1.93 to 1.96 Å. At a charge of 0, with three unpaired electrons and 67% of the atoms' spin on one Ni, it has 4 N at 1.93 to 1.96 Å, where Ga had 4 N at 1.93 to 1.96 Å. At a charge of +1, with two unpaired electrons and 68% of the atoms' spin on one Ni, it has 4 N at 1.88 to 1.93 Å, where Ga had 4 N at 1.93 to 1.96 Å. At a charge of +2, with one unpaired electron and 63% of the atoms' spin on one Ni, it has 4 N at 1.85 to 1.91 Å, where Ga had 4 N at 1.93 to 1.96 Å.", "These energies put the crystal 4 meV per atom above its competing phases of other formulas, which is within the functional's error, so it is taken as level with them, which narrows the chemical potentials' range or fixes them.", "At a charge of −1 the defect can capture a hole from the valence-band top, which frees 2.25 eV. The atoms then move, by 1.2 amu^½ Å in mass-weighted distance, and give 0.46 eV to phonons, so the emission peaks at 1.79 eV. Of that relaxation, 0.18 eV is the correction for the cell's size, mostly for the ions' polarisation beyond it. The motion and its forces are only those within the cell. By the forces that set off that motion, the phonons' mean energy is 68 meV, and so the Huang–Rhys factor is 6.7. That makes the band 0.42 eV wide at half its height in the cold, and 0.45 eV at 300 K. The two states' parabolas cross 1.8 eV up, which is the classical barrier to capture without light. Any error in HSE06's gap passes into these energies. Stiff modes rule the phonons' mean energy, so the Huang–Rhys factor is a lower bound. This isn't the light of a transition within Ni's own d or f shells, which wasn't calculated. In our tests in GaN, this method's emission peaks were 0.15 to 0.9 eV too low.", "These numbers aren't settled, and are only for information. With the Fermi level at the valence-band top, the formation energy came out at 2.79 eV at a charge of +1. Counted from the valence-band top, the runs put the level (+2/+1) at 0.02 eV and the level (+1/0) at 0.52 eV.", "With the Fermi level at the valence-band top, the formation energy is 14.91 eV at a charge of −3. By these runs that charge is never stable, and in a larger cell the defect may not keep it.", "At a charge of +3, where it isn't stable, the last carriers may be the band's own, which only so small a cell holds near the defect. The size correction reaches 1.5 eV, so the energy at a charge of +3 is less sure. Only the nearest neighbours are listed, so longer bonds may be left out. HSE06 often makes so wide a gap too narrow, by a few tenths of an eV or, in the widest, by over 2 eV, so levels may lie further from one edge or both than is given, and one just inside the true gap may be missed. The edges' error also passes into the formation energies of charged states, and of those with a shallow or localised carrier.", "Another form of this crystal is 1 meV per atom lower, so this one may be unstable to a distortion that this supercell can't hold."]}, "run_times": {"this_property": ["Our DFT code, r²SCAN single point (8 atoms, 120 k-points): 7 s on 4 vCPUs (AMD EPYC).", "Our DFT code, HSE06 single point (8 atoms, 135 k-points): 28 s on 16 vCPUs (AMD EPYC).", "Our DFT code, r²SCAN single point with band energies (8 atoms, 243 k-points, bands at 4 k-points): 7 s on 4 vCPUs (AMD EPYC).", "Our DFT code, r²SCAN DFPT Γ-point phonons, permittivity and Born charges with their ground state (8 atoms, 200 k-points, further k-points of its own for the field's response): 19 s on 16 vCPUs (AMD EPYC).", "pydefect, finite-size charge corrections, 38 runs: 2 to 3 s each on 4 vCPUs (Intel Xeon), summing to 88 s.", "Its runs, timed or not, include those on the perfect crystal, and any on an element, but not those behind its hull of competing phases."]}}